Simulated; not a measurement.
{"formula": "Ti3Cu4Zn2", "space_group": "Cccm", "property": "relaxed structure and formation energy", "method": {"name": "r²SCAN", "program": "dft", "known_error": "On alloys and other crystals with few anions or none in our tests, it missed measured formation enthalpies by 0.05 eV per atom and volumes by 1.5% on average. Its competing phases and elements may have used any of our builds. Put on one zero, their energies agreed within 0.13 meV per atom in nine of ten, but about one magnetic run in fifty ended in another state."}, "notes": ["A learned potential took the relaxation's first steps, and DFT finished it. No distortion of lower symmetry was looked for, except any that an order of spins or orbitals brings, so the crystal may be unstable against one.", "The hull is built from a list of measured and predicted phases of these elements, in the same method. Most of those were relaxed by a learned potential and then loosely by DFT, which in a few left the potential's cell as it was.", "In our tests the cohesive energies of 22 transition metals missed by 0.4 eV per atom on average, and a compound carries its elements' errors in proportion.", "The states at the Fermi level are averaged over about 0.1 eV.", "A label such as Ti1 counts that element's sites, in the structure's order.", "The formation energy is relative to ω-Ti (lower in r²SCAN than its usual form), fcc Cu and hcp Zn.", "Our list of phases has no other structure of this formula, so none was compared."], "structure": {"cell": {"a": 7.404, "b": 12.855, "c": 5.076}, "sites": [["Ti", "4a", 0, 0, 0.25], ["Ti", "8h", 0, 0.3388, 0.25], ["Cu", "8l", 0.1668, 0.1675, 0], ["Cu", "8l", 0.1685, 0.4999, 0], ["Zn", "8l", 0.1642, 0.8329, 0]], "relaxed_in": "r²SCAN", "before_relaxation": {"source": "a calculated one from the Alexandria database", "space_group": "Cccm", "cell": {"a": 7.496, "b": 13.012, "c": 5.112}, "sites": [["Ti", "4a", 0, 0, 0.25], ["Ti", "8h", 0, 0.3386, 0.25], ["Cu", "8l", 0.1673, 0.1673, 0], ["Cu", "8l", 0.1681, 0.4998, 0], ["Zn", "8l", 0.1643, 0.8332, 0]]}}, "values": {"formation_energy_eV_per_atom": -0.16, "energy_above_hull_meV_per_atom": 28, "cohesive_energy_eV_per_atom": 3.78, "band_gap_eV": 0.0, "states_at_fermi_level_per_eV_per_atom": 0.39, "unenhanced_sommerfeld_coefficient_mJ_per_K2_per_mol_of_atoms": 0.93, "density_g_per_cm3": 7.27, "volume_Å3_per_atom": 13.42, "magnetic_order": "none", "dimensions_of_bonding": 3, "is_polar": false, "nearest_neighbours_Å": {"Cu–Cu": 2.45, "Cu–Zn": 2.45, "Ti–Ti": 2.54}, "neighbours": {"Ti1": "2 Ti at 2.54 Å, 8 Cu (4 at 2.76 and 4 at 2.79 Å) and 4 Zn at 2.78 Å", "Ti2": "2 Ti at 2.54 Å, 8 Cu (4 at 2.73, 2 at 2.78 and 2 at 2.83 Å) and 4 Zn (2 at 2.79 and 2 at 2.82 Å)", "Cu1": "3 Zn (1 at 2.45 and 2 at 2.54 Å), 2 Cu at 2.45 and 2.47 Å and 6 Ti (2 at 2.78, 2 at 2.79 and 2 at 2.83 Å)", "Cu2": "4 Cu (1 at 2.47, 1 at 2.50 and 2 at 2.54 Å), 1 Zn at 2.48 Å and 6 Ti (4 at 2.73 and 2 at 2.76 Å)", "Zn": "4 Cu (1 at 2.45, 1 at 2.48 and 2 at 2.54 Å), 1 Zn at 2.48 Å and 6 Ti (2 at 2.78, 2 at 2.79 and 2 at 2.82 Å)"}, "lowest_mixture_of_other_formulas": [{"formula": "TiCu2Zn", "space_group": "Fm-3m", "share_of_atoms": 0.593, "formation_energy_eV_per_atom": -0.19, "structure_is_from": "the Materials Project"}, {"formula": "Ti3Cu4", "space_group": "I4/mmm", "share_of_atoms": 0.259, "formation_energy_eV_per_atom": -0.14, "structure_is_from": "the Materials Project"}, {"formula": "TiZn", "space_group": "P4/mmm", "share_of_atoms": 0.148, "formation_energy_eV_per_atom": -0.263, "structure_is_by_analogy": true}], "energy_above_that_mixture_meV_per_atom": 28}, "notes_on_the_results": {"notes": ["The relaxed crystal is itself among the listed phases, one from Alexandria.", "No lower state came from starting with parallel or opposed spins."]}, "run_times": {"relaxation_and_ground_state": ["The learned potential PET-MAD, first guess at the structure, which DFT may not use (18 atoms): 18 s on 4 vCPUs (AMD EPYC).", "r²SCAN single point, 2 runs (18 atoms): 20 s (45 k-points, spin-polarised) and 22 s (192 k-points, light settings) on 4 vCPUs (Intel Xeon).", "r²SCAN single point, 9 runs: from 10 s (18 atoms, 192 k-points, spin-polarised, light settings) to 65 s (36 atoms, 96 k-points, spin-polarised, light settings) on 16 vCPUs, summing to 4.8 min.", "r²SCAN relaxation, 2 runs (18 atoms): 36 s (384 k-points, 4 steps) and 41 s (175 k-points, 6 steps) on 16 vCPUs (Intel Xeon).", "r²SCAN single point with band energies (18 atoms, 192 k-points, bands at 172 k-points): 31 s on 16 vCPUs (Intel Xeon).", "Together these used 1.8 vCPU-hours."]}}